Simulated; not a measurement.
{"formula": "Sc2RuRh", "space_group": "P4/mmm", "property": "Mössbauer parameters", "of": {"nucleus": "99Ru"}, "method": {"name": "r²SCAN", "program": "dft", "known_error": "In our tests its isomer shifts missed 11 measured ones by 0.06 mm/s on average, of a range of 1.9."}, "notes": ["The parameters are for atoms at rest. Velocities are for the γ ray of 89.4 keV. The coupling is eQVzz, for the excited level's tabulated quadrupole moment Q of +231 mb (Stone, IAEA, INDC(NDS)-0833, 2021).", "The isomer shift is against Ru metal, from the density at the nucleus by a straight line that is fitted to the measured shifts of 11 sites. Four of those are complex ions, which we calculated in salts of our own choice. We haven't compared this nucleus's calculated couplings with measured ones."], "structure": {"cell": {"a": 3.201, "c": 6.391}, "sites": [["Sc", "2g", 0, 0, 0.245], ["Ru", "1c", 0.5, 0.5, 0], ["Rh", "1d", 0.5, 0.5, 0.5]], "relaxed_in": "r²SCAN", "starting_structure": "a calculated one from the Alexandria database"}, "values": {"sites": {"Ru": {"isomer_shift_mm_per_s": -0.11, "quadrupole_coupling_mm_per_s": 0.18, "Vzz_1e21_V_per_m2": 2.34, "asymmetry": 0, "Vzz_axis": "along c"}}}, "ground_state": {"method": "r²SCAN", "program": "dft", "energy_above_hull_meV_per_atom": 0, "magnetic_order": "none"}, "notes_on_the_results": {"notes": ["By Löwdin's projections, Ru's d orbitals hold 7.62 electrons, and dxy + dx²−y² − (dxz + dyz)/2 − dz² is −0.01, with z along the axis of Vzz. These counts move charge from anions to cations, so they compare only between sites with like neighbours, and to about 0.03 electron. A positive imbalance makes Vzz more positive, but uneven p orbitals, which aren't counted, often outweigh it."]}, "run_times": {"this_property": ["r²SCAN single point with electric field gradients (4 atoms, 15,000 k-points): 13 s on 16 vCPUs (AMD EPYC).", "r²SCAN single point with electric field gradients (4 atoms, 5,832 k-points): 22 s on 4 vCPUs (AMD EPYC).", "r²SCAN single point (4 atoms, 3,150 k-points): 18 s on 4 vCPUs (AMD EPYC).", "Together these used 6.1 vCPU-minutes."]}}